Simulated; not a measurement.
{"title": "Diffusion of Al through HfC, by Hf vacancies", "series": ["Al in conducting carbides, on a metal's site", "Guests in HfC, on the Hf site"], "method": "Plane-wave PAW DFT in our DFT code, in a neutral periodic cell of the ideal crystal, of fixed size, at 0 K, with no zero-point energy or spin–orbit coupling. The learned potentials PET-MAD-S 1.6 and PET-OMat-S 1.0 proposed starting structures, and give none of the values. r²SCAN relaxed them with quicker settings: a 2×2×2 k-mesh, a smearing of 0.2 eV, coarser grids, larger cores for a host's late metals, and plane waves that fade out around 390 eV. r²SCAN's energies are single points at those structures, on a 5×5×5 mesh (interpolated from a coarser one) with that cutoff at 390 eV and a search for lower electronic and magnetic states, and are extrapolated from a smearing of 0.1 eV to none. PBEsol, RPBE and optB86b-vdW gave single points on the coarse mesh, with spin only where r²SCAN has moments and with those structures stretched to each one's own lattice, and take r²SCAN's correction for the mesh. HSE06 did likewise at r²SCAN's lattice, for r²SCAN's lowest form and highest saddle alone, though a hybrid on so coarse a mesh is unreliable in a conductor.", "search": "As the barrier was high, each potential led a search of its own. In the one that is kept, the potential found 99 forms and tried 338 paths between them. Over both, r²SCAN made 62 relaxations, screened the saddles that could matter by single points, and made 43 climbing-image elastic bands, from bent starts. No saddle's vibrations were calculated. The search allows one vacancy, within 6.0 Å of the guest, and at most one host atom on a wrong site, so it leaves out clusters of vacancies. This is diffusion through the perfect lattice, while in a real film grain boundaries are often much faster.", "definitions": "The migration barrier is the highest saddle of the lowest path found on which the guest can travel without end, over the defect's lowest form. The pair has to travel as a whole, so the vacancy must also get round the guest, or leave it and come back. A binding energy is positive where the two attract. The activation energies are the highest saddle over the lone guest on its site, with and without the cost of making the vacancy, and hold at low temperature while few guests are paired. But where a vacancy costs less than the binding energy, most guests on these sites are paired in equilibrium, so the one with equilibrium vacancies counts from the pair, and equals the migration barrier. Clusters aren't allowed for. A guest that prefers another sort of site has to pay that difference too. A removed host atom goes to a reservoir at either of two limits. Each is where the host meets that pure element (hexagonal close-packed Hf; diamond) or, if that comes first, where the other element's vacancies cost nothing. Each method has its own limits, which are named as in r²SCAN. These are outer bounds, which ignore antisites, the host's other compounds and any that the guest would form. A relaxation volume is by how much the defect would swell a free crystal, and directions are on the conventional cell's three axes.", "known_errors": "Against measurements, the main method's activation energies with equilibrium vacancies, taken at a pure element's chemical potential or midway between the two and not at these records' narrower limits, were 51% off on average (2.25 eV, and at worst 101% too high, for Mo in MoSi₂) for 10 cases in TiC, ZrC, NbC, NiAl, MoSi₂, TiSi₂, CoSi₂ and TiN, and 9 were too high. That misses our mark for the values. The other functionals erred alike. The cell's size and the search's limits explain a part. The rest, which wasn't tested, is probably that real samples are off stoichiometry, and diffuse by clusters of defects or along boundaries. So diffusion in a real film may be many decades faster. The barrier wasn't checked apart from the other terms. In tests, a final mesh 1.6 times as dense moved 9 barriers by 0.01 eV on average (0.4% of their size, and 0.03 eV at most), and 21 vacancies' formation energies by 0.03 eV on average (1.4% of their size, and 0.13 eV at most). Cells of twice the size moved 14 barriers by 0.09 eV on average (3.0% of their size, and 0.39 eV at most), and 12 vacancies' formation energies by 0.07 eV on average (2.3% of their size, and 0.29 eV at most). VASP in our DFT code's place moved 7 barriers by 0.01 eV on average (0.3% of their size, and 0.02 eV at most), and 4 vacancies' formation energies by 0.01 eV on average (0.3% of their size, and 0.02 eV at most). The search can miss a lower path or form. Of 53 routes that a test searched again, twice as hard and with other potentials, 4 ended with a saddle or a resting form over 0.1 eV lower, and 2 with one that much higher, by up to 23% of the barrier. Binding energies are less sure in proportion. The denser mesh moved 7 of them by 0.03 eV on average (9% of their size, and 0.06 eV at most), and the larger cells moved 10 by 0.04 eV (10%, and 0.14 eV at most).", "doubts": ["Some of these results are doubtful; see the notes after them."], "host": {"name": "HfC", "structure": "rock salt", "space_group": "Fm-3m (225)", "r²SCAN lattice constants, Å": [4.641, 4.641, 4.641], "r²SCAN bulk modulus, GPa": 245, "supercell": "128 sites, at least 13.13 Å from their images", "formation energy, eV per atom": {"r²SCAN": -1.14, "PBEsol": -1.0, "RPBE": -0.97, "optB86b-vdW": -1.05}, "r²SCAN mean Bader charges, e": {"Hf": 2.07, "C": -2.07}, "r²SCAN chemical potentials, in eV from the pure elements'": {"Hf-rich (where C vacancies cost nothing)": {"Hf": -0.84, "C": -1.44}, "C-rich": {"Hf": -2.28, "C": 0.0}}}, "values": {"migration barrier, eV": {"r²SCAN": 5.02, "PBEsol": 5.02, "RPBE": 4.76, "optB86b-vdW": 4.89, "HSE06": 5.23}, "vacancy's formation energy, eV": {"against pure Hf": {"r²SCAN": 9.13, "PBEsol": 9.01, "RPBE": 8.19, "optB86b-vdW": 9.04}, "Hf-rich (where C vacancies cost nothing)": {"r²SCAN": 8.29, "RPBE": 7.36, "optB86b-vdW": 8.36}, "C-rich": {"r²SCAN": 6.85, "RPBE": 6.24, "optB86b-vdW": 6.94}}, "activation energy with equilibrium vacancies, eV": {"Hf-rich (where C vacancies cost nothing)": {"r²SCAN": 12.02, "PBEsol": 11.97, "RPBE": 10.89, "optB86b-vdW": 12.01}, "C-rich": {"r²SCAN": 10.58, "PBEsol": 10.75, "RPBE": 9.77, "optB86b-vdW": 10.59}}, "the lone vacancy": "It rebuilds itself, which gains 0.72 eV in r²SCAN with the quicker settings. Empty or shared sites: Hf, C. An atom of C lies off the sites, 1.35 Å from an atom of C.", "binding energy of the lowest pair, eV": {"r²SCAN": 1.29, "PBEsol": 1.26, "RPBE": 1.23, "optB86b-vdW": 1.25}, "activation energy at a fixed concentration of vacancies, eV": {"r²SCAN": 3.73, "RPBE": 3.54, "optB86b-vdW": 3.64}, "the path's highest hop that moves the guest": {"in which": "the guest moves 3.81 Å and an atom of C moves 1.94 Å", "its top over the lowest pair, eV": {"r²SCAN": 3.54, "PBEsol": 3.49, "RPBE": 3.29, "optB86b-vdW": 3.38}}, "directions": "That barrier is for travel in all three dimensions."}, "rates": {"about": "Each is log₁₀ of a rate in s⁻¹, as ν exp(−E/kT) with that functional's energy. ν is 3.5 THz, the frequency in a sine-shaped well of the limiting hop's r²SCAN height, length and mass. That leaves out the entropy and the number of equivalent hops, which can add two or more decades, and an error of 0.1 eV is 0.75 decades at 400 °C.", "one pair's passages over the highest saddle": {"100 °C": {"r²SCAN": -55.2, "PBEsol": -55.2, "RPBE": -51.8, "optB86b-vdW": -53.5}, "400 °C": {"r²SCAN": -25.0, "PBEsol": -25.0, "RPBE": -23.1, "optB86b-vdW": -24.1}, "800 °C": {"r²SCAN": -11.0, "PBEsol": -11.0, "RPBE": -9.8, "optB86b-vdW": -10.4}}}, "the lowest form, in r²SCAN": {"form": "The guest is on a site of Hf, 0.37 Å from its centre. Empty or shared sites: Hf (3.7 Å from the guest), C (4.3 Å from the guest). An atom of C (2.2 Å from the guest) lies off the sites, 1.35 Å from an atom of C.", "guest's nearest atoms' distances, Å": {"C": [2.06, 2.06, 2.17, 2.36, 2.37, 2.42, 2.42]}, "guest's Bader charge, e": 2.43, "guest's Bader volume, Å³": 4.1, "guest's moment, μB": 0.0, "relaxation volume, Å³": -2.4, "atoms around the guest (x y z from it, Å)": "C -0.25 -0.01 -2.05; C 2.05 -0.01 0.25; C -1.53 0.04 1.53; C -0.25 2.33 0.25; C -0.26 -2.34 0.26; C -2.37 0.03 0.48; C -0.48 0.03 2.37; Hf 2.09 -0.02 -2.09; Hf -0.24 2.31 -2.05; Hf 2.06 2.31 0.25; Hf -0.26 -2.33 -2.04; Hf 2.04 -2.33 0.26; Hf -2.56 -0.03 -2.07; Hf 2.07 -0.02 2.56; Hf -2.55 2.36 0.19; Hf -0.19 2.36 2.56"}, "the highest saddle, in r²SCAN": {"on a hop in which": "an atom of Hf moves 3.29 Å", "guest's nearest atoms' distances, Å": {"C": [2.04, 2.07, 2.22, 2.33, 2.36, 2.42, 2.64]}, "guest's Bader charge, e": 2.41, "guest's Bader volume, Å³": 4.2, "guest's moment, μB": 0.0, "relaxation volume, Å³": 1.7, "atoms around the guest (x y z from it, Å)": "C -0.24 -0.03 -2.03; C 2.05 -0.03 0.30; C -1.59 0.08 1.55; C -0.23 2.30 0.27; C -0.26 -2.33 0.30; C -2.37 0.01 0.46; C -0.68 0.08 2.55; Hf 2.08 -0.03 -2.04; Hf -0.23 2.30 -2.02; Hf -0.26 -2.35 -2.01; Hf 2.10 2.29 0.27; Hf 2.04 -2.34 0.30; Hf -2.55 -0.04 -2.04; Hf 2.14 -0.04 2.60; Hf -2.54 2.36 0.22"}, "path": {"about": "Energies here are r²SCAN's with the quicker settings, over form A, which is the lowest with the final ones. These hops can be repeated without end, and each round advances the guest by 1.64 Å along [0 1 -1] on average.", "forms": {"A": {"energy, eV": 0.0, "form": "The guest is on a site of Hf, 0.37 Å from its centre. Empty or shared sites: Hf (3.7 Å from the guest), C (4.3 Å from the guest). An atom of C (2.2 Å from the guest) lies off the sites, 1.35 Å from an atom of C."}, "B": {"energy, eV": 2.82, "form": "The guest is on a site of Hf, 0.51 Å from its centre. Empty or shared sites: C (4.5 Å from the guest), Hf (6.2 Å from the guest). An atom of C (2.0 Å from the guest) lies off the sites, 1.45 Å from an atom of C."}, "C": {"energy, eV": 2.62, "form": "The guest is on a site of Hf, 0.56 Å from its centre. Empty or shared sites: C (4.6 Å from the guest), Hf (6.2 Å from the guest). An atom of C (2.0 Å from the guest) lies off the sites, 1.57 Å from an atom of C."}, "D": {"energy, eV": 0.08, "form": "The guest is on a site of Hf, 0.27 Å from its centre. Empty or shared sites: C (2.6 Å from the guest), Hf (3.5 Å from the guest). An atom of C (3.0 Å from the guest) lies off the sites, 1.34 Å from an atom of C."}, "E": {"energy, eV": 0.53, "form": "The guest is on a site of Hf, 0.21 Å from its centre. Empty or shared sites: C (2.5 Å from the guest), Hf (3.5 Å from the guest). An atom of C (3.6 Å from the guest) lies off the sites, 1.5 Å from an atom of C."}, "F": {"energy, eV": 0.63, "form": "The guest is on a site of Hf, 0.27 Å from its centre. Empty or shared sites: C (2.6 Å from the guest), Hf (3.4 Å from the guest). An atom of C (4.1 Å from the guest) lies off the sites, 1.35 Å from an atom of C."}, "G": {"energy, eV": 0.77, "form": "The guest is on a site of Hf, 0.26 Å from its centre. Empty or shared sites: C (2.6 Å from the guest), Hf (3.4 Å from the guest). An atom of C (4.3 Å from the guest) lies off the sites, 1.52 Å from an atom of C."}, "H": {"energy, eV": 0.6, "form": "The guest is on a site of Hf, 0.26 Å from its centre. Empty or shared sites: C (2.6 Å from the guest), Hf (3.4 Å from the guest). An atom of C (4.6 Å from the guest) lies off the sites, 1.35 Å from an atom of C."}}, "hops": [{"from": "A", "to": "B", "in which": "an atom of Hf moves 3.29 Å", "top, eV": 5.0}, {"from": "B", "to": "C", "in which": "an atom of C moves 0.37 Å and an atom of C moves 0.36 Å", "top, eV": 2.82}, {"from": "C", "to": "B", "in which": "an atom of C moves 0.37 Å and an atom of C moves 0.36 Å", "top, eV": 2.82}, {"from": "B", "to": "A", "in which": "an atom of Hf moves 3.29 Å", "top, eV": 5.0}, {"from": "A", "to": "D", "in which": "an atom of C moves 2.81 Å and an atom of C moves 1.28 Å", "top, eV": 1.42}, {"from": "D", "to": "E", "in which": "an atom of C moves 0.74 Å", "top, eV": 0.69}, {"from": "E", "to": "F", "in which": "an atom of C moves 0.75 Å", "top, eV": 0.91}, {"from": "F", "to": "G", "in which": "an atom of C moves 0.73 Å", "top, eV": 0.99}, {"from": "G", "to": "H", "in which": "an atom of C moves 0.73 Å", "top, eV": 1.01}, {"from": "H", "to": "G", "in which": "an atom of C moves 0.73 Å", "top, eV": 1.01}, {"from": "G", "to": "F", "in which": "an atom of C moves 0.73 Å", "top, eV": 0.99}, {"from": "F", "to": "E", "in which": "an atom of C moves 0.75 Å", "top, eV": 0.91}, {"from": "E", "to": "D", "in which": "an atom of C moves 0.74 Å", "top, eV": 0.69}, {"from": "D", "to": "D", "in which": "the guest moves 3.81 Å and an atom of C moves 1.94 Å", "top, eV": 3.56}, {"from": "D", "to": "A", "in which": "an atom of C moves 2.81 Å and an atom of C moves 1.28 Å", "top, eV": 1.42}]}, "notes_on_the_results": {"doubts": ["The search stopped with hops still untried that might give a lower path."]}, "run_times": ["r²SCAN relaxation of the perfect supercell, in our DFT code (128 atoms): 133 s on 16 vCPUs (AMD EPYC).", "r²SCAN single points at the full cutoff, on the fine mesh with a search for lower electronic states, and on the coarse mesh, in our DFT code, 7 runs (127 to 128 atoms): 669 to 1,345 s each on 32 vCPUs (AMD EPYC, AMD EPYC 9755, Intel Xeon).", "single points in PBEsol, RPBE, optB86b-vdW, in our DFT code, 4 runs (127 to 128 atoms): 290 to 926 s each on 8 vCPUs (AMD EPYC, Intel Xeon).", "relaxations of a reference crystal or molecule in each functional, in our DFT code, 8 runs (1 to 8 atoms): 4 to 22 s each on 8 vCPUs (AMD EPYC, Intel Xeon).", "a search for forms and paths with the learned potential PET-OMat-S 1.0, which only proposes structures (127 atoms): 2,348 s on 8 vCPUs (AMD EPYC).", "a stretch of the search for the lowest path, which is many r²SCAN relaxations and elastic bands, in our DFT code, 17 runs (127 atoms): 17 to 4,868 s each on 16 vCPUs (AMD EPYC, Intel Xeon, Intel Xeon 6975P-C).", "a search for forms and paths with the learned potential PET-MAD-S 1.6, which only proposes structures (127 atoms): 6,449 s on 8 vCPUs (AMD EPYC).", "single points in HSE06, in our DFT code (127 atoms): 58 s on one H100.", "a search for single sites' forms with the learned potential PET-OMat-S 1.0, which only proposes structures, 2 runs (127 to 128 atoms): 127 to 692 s each on 4 vCPUs (AMD EPYC).", "r²SCAN relaxations of one site, in our DFT code, 2 runs (127 to 128 atoms): 181 to 1,408 s each on 8 vCPUs (AMD EPYC)."]}